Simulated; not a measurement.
{"series": "Core levels after a step on bare AlN(10-10): M(NMe₂)₄ dissociates at its bond to NMe₂", "what_changes": "the central atom M", "about": "These values are gathered from the members' own records, and the series may have further members that aren't given here. A pair of members is compared in the methods that have both. The methods disagree on it if two put it in opposite orders, each by more than any stated margin, and it's otherwise too close to tell if one is within that margin. Signs are counted likewise. A percentage is null where the mean size is within the margin. Agreement between methods doesn't show that they're right.", "quantities": [{"quantity": "N 1s binding energy from the clean face's vacuum level, in eV", "methods_and_checks": ["Plane-wave PAW DFT in VASP 6.6.1, as the difference of total energies with and without a core hole, corrected on a surface for the hole's periodic images. Each functional takes the same structure, which r²SCAN+rVV10 in our DFT code relaxed, mostly from a learned potential's proposal. Each element's binding energies are tied to one measured line, so the functionals' agreement on their size shows little, and it's their changes between members that test them. The runs have a frozen core, and on our test molecules r²SCAN's 2p shifts of Al, Si, P and S were on average 6 to 7% larger than all-electron PySCF's, by up to 0.6 eV, and some metals' were off by as large a share or more. A small shift whose initial- and final-state parts nearly cancel can be off by a larger one. A member with unlike atoms of an element gives the sort that its note names. Unless the quantity names an element, that atom can be of another element from one member to the next, as the one that binds comes first. Outside metals each face has its own zero, its vacuum level, so a change of binding energy between faces includes that of their potentials, and spectra wouldn't show it as it stands. Members can differ in their site and coverage, and their own records have the known errors."], "members": [{"member": "Hf", "note": "1s of N in C6H18HfN3, bonded to 2 C and Hf, and to Al of the surface; its sort is unchecked against measurements", "r²SCAN": 403.64, "HSE06": 403.68, "PBEsol": 403.79}, {"member": "Ti", "note": "1s of N in C6H18N3Ti, bonded to 2 C and Ti, and to Al of the surface; its sort is unchecked against measurements", "r²SCAN": 403.48, "HSE06": 403.53, "PBEsol": 403.63}], "agreement": {"margin": 0.1, "all methods": {"on_each_member's_sign": {"agree": 2, "disagree": 0}, "on_each_pair's_order": {"agree": 1, "disagree": 0}}, "HSE06 against r²SCAN": {"on_each_member's_sign": {"agree": 2, "disagree": 0}, "on_each_pair's_order": {"agree": 1, "disagree": 0}, "mean_difference": 0.045, "mean_absolute_difference_as_percent_of_the_mean_size": 0.0, "mean_absolute_difference_in_changes_between_members_as_percent_of_their_mean_size": 6.2}, "PBEsol against r²SCAN": {"on_each_member's_sign": {"agree": 2, "disagree": 0}, "on_each_pair's_order": {"agree": 1, "disagree": 0}, "mean_difference": 0.15, "mean_absolute_difference_as_percent_of_the_mean_size": 0.0, "mean_absolute_difference_in_changes_between_members_as_percent_of_their_mean_size": 0.0}}}, {"quantity": "C 1s binding energy from the clean face's vacuum level, in eV", "methods_and_checks": ["Plane-wave PAW DFT in VASP 6.6.1, as the difference of total energies with and without a core hole, corrected on a surface for the hole's periodic images. Each functional takes the same structure, which r²SCAN+rVV10 in our DFT code relaxed, mostly from a learned potential's proposal. Each element's binding energies are tied to one measured line, so the functionals' agreement on their size shows little, and it's their changes between members that test them. The runs have a frozen core, and on our test molecules r²SCAN's 2p shifts of Al, Si, P and S were on average 6 to 7% larger than all-electron PySCF's, by up to 0.6 eV, and some metals' were off by as large a share or more. A small shift whose initial- and final-state parts nearly cancel can be off by a larger one. A member with unlike atoms of an element gives the sort that its note names. Unless the quantity names an element, that atom can be of another element from one member to the next, as the one that binds comes first. Outside metals each face has its own zero, its vacuum level, so a change of binding energy between faces includes that of their potentials, and spectra wouldn't show it as it stands. Members can differ in their site and coverage, and their own records have the known errors."], "members": [{"member": "Hf", "note": "1s of C in C2H6N, bonded to 3 H and N; the mean of 1 at 289.97 and 1 at 290.45 in r²SCAN; its sort is unchecked against measurements", "r²SCAN": 290.21, "HSE06": 290.19, "PBEsol": 290.19}, {"member": "Ti", "note": "1s of C in C2H6N, bonded to 3 H and N; the mean of 1 at 289.93 and 1 at 290.58 in r²SCAN; its sort is unchecked against measurements", "r²SCAN": 290.26, "HSE06": 290.25, "PBEsol": 290.23}], "agreement": {"margin": 0.1, "all methods": {"on_each_member's_sign": {"agree": 2, "disagree": 0}, "on_each_pair's_order": {"agree": 0, "disagree": 0, "too_close_to_tell": 1}}, "HSE06 against r²SCAN": {"on_each_member's_sign": {"agree": 2, "disagree": 0}, "on_each_pair's_order": {"agree": 0, "disagree": 0, "too_close_to_tell": 1}, "mean_difference": -0.015, "mean_absolute_difference_as_percent_of_the_mean_size": 0.0, "mean_absolute_difference_in_changes_between_members_as_percent_of_their_mean_size": null}, "PBEsol against r²SCAN": {"on_each_member's_sign": {"agree": 2, "disagree": 0}, "on_each_pair's_order": {"agree": 0, "disagree": 0, "too_close_to_tell": 1}, "mean_difference": -0.025, "mean_absolute_difference_as_percent_of_the_mean_size": 0.0, "mean_absolute_difference_in_changes_between_members_as_percent_of_their_mean_size": null}}}, {"quantity": "shift from the substrate's own line, of a surface atom that the species has changed, in eV", "methods_and_checks": ["Plane-wave PAW DFT in VASP 6.6.1, as the difference of total energies with and without a core hole, corrected on a surface for the hole's periodic images. Each functional takes the same structure, which r²SCAN+rVV10 in our DFT code relaxed, mostly from a learned potential's proposal. Each element's binding energies are tied to one measured line, so the functionals' agreement on their size shows little, and it's their changes between members that test them. The runs have a frozen core, and on our test molecules r²SCAN's 2p shifts of Al, Si, P and S were on average 6 to 7% larger than all-electron PySCF's, by up to 0.6 eV, and some metals' were off by as large a share or more. A small shift whose initial- and final-state parts nearly cancel can be off by a larger one. A member with unlike atoms of an element gives the sort that its note names. Unless the quantity names an element, that atom can be of another element from one member to the next, as the one that binds comes first. Outside metals each face has its own zero, its vacuum level, so a change of binding energy between faces includes that of their potentials, and spectra wouldn't show it as it stands. Members can differ in their site and coverage, and their own records have the known errors."], "members": [{"member": "Hf", "note": "2p3/2 of surface Al bonded to 3 N, and to N of the species; its sort is unchecked against measurements", "r²SCAN": 0.42, "HSE06": 0.45, "PBEsol": 0.36}, {"member": "Ti", "note": "2p3/2 of surface Al bonded to 3 N, and to N of the species; its sort is unchecked against measurements", "r²SCAN": 0.36, "HSE06": 0.39, "PBEsol": 0.31}], "agreement": {"margin": 0.1, "all methods": {"on_each_member's_sign": {"agree": 2, "disagree": 0}, "on_each_pair's_order": {"agree": 0, "disagree": 0, "too_close_to_tell": 1}}, "HSE06 against r²SCAN": {"on_each_member's_sign": {"agree": 2, "disagree": 0}, "on_each_pair's_order": {"agree": 0, "disagree": 0, "too_close_to_tell": 1}, "mean_difference": 0.03, "mean_absolute_difference_as_percent_of_the_mean_size": 7.7, "mean_absolute_difference_in_changes_between_members_as_percent_of_their_mean_size": null}, "PBEsol against r²SCAN": {"on_each_member's_sign": {"agree": 2, "disagree": 0}, "on_each_pair's_order": {"agree": 0, "disagree": 0, "too_close_to_tell": 1}, "mean_difference": -0.055, "mean_absolute_difference_as_percent_of_the_mean_size": 14.1, "mean_absolute_difference_in_changes_between_members_as_percent_of_their_mean_size": null}}}]}